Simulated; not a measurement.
{"formula": "PbCd4Te5", "space_group": "Imm2", "property": "electric field gradients and quadrupole couplings", "method": {"name": "r²SCAN+rVV10", "program": "dft", "known_error": "In our tests on 74 crystals, 83 quadrupole couplings of various elements lay typically 10% from the measured ones, and within 25% four times in five, though small ones can be far off."}, "notes": ["The gradients are for atoms at rest. Vzz is the tensor's principal value of largest size. A site's number counts its element's sites in the structure's order.", "Spin–orbit coupling is left out, which can move the gradients at and beside Pb and Te. In our tests it moved some heavy elements' by next to nothing, and Bi's in Bi₂Se₃ by over half.", "We haven't compared a gradient at Pb with measurement, so the known error doesn't cover it.", "The remaining notes are on the crystal's structure and ground state.", "Without spin–orbit coupling, the gap in r²SCAN+rVV10 of a compound of Pb, Bi or Po can be far wider than the real one, as it is in PbTe and Bi₂Te₃.", "With spin–orbit coupling a gap in r²SCAN+rVV10 is usually too narrow, so it needn't be nearer the real one than the gap without."], "values": {"sites": {"Pb": {"Vzz_1e21_V_per_m2": -3.5, "asymmetry": 0.45}, "Cd1": {"Vzz_1e21_V_per_m2": -1.66, "asymmetry": 0.39, "Vzz_axis": "towards a neighbouring Te"}, "Cd2": {"Vzz_1e21_V_per_m2": 2.94, "asymmetry": 0.54, "Vzz_axis": "at 63° to its shortest bond (to Te)"}, "Te1": {"Vzz_1e21_V_per_m2": -6.65, "asymmetry": 0.67}, "Te2": {"Vzz_1e21_V_per_m2": -6.93, "asymmetry": 0.26}, "Te3": {"Vzz_1e21_V_per_m2": 1.99, "asymmetry": 0.03}}}, "structure": {"cell": {"a": 4.626, "b": 24.133, "c": 6.588}, "sites": [["Pb", "2a", 0, 0, 0], ["Cd", "4d", 0, 0.2072, 0.003], ["Cd", "4d", 0, 0.3937, 0.9945], ["Te", "2b", 0, 0.5, 0.1902], ["Te", "4d", 0, 0.1119, 0.2516], ["Te", "4d", 0, 0.3009, 0.2572]], "relaxed_in": "r²SCAN+rVV10", "starting_structure": "a calculated one from the Alexandria database"}, "ground_state": {"method": "r²SCAN+rVV10", "program": "dft", "energy_above_hull_meV_per_atom": 77, "magnetic_order": "none"}, "run_times": {"this_property": ["r²SCAN+rVV10 single point with electric field gradients (10 atoms, 120 k-points): 1.7 min on 4 vCPUs (Intel Xeon)."]}}